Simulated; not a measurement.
{"formula": "La5AuIn2", "space_group": "Pbam", "property": "orbital make-up of the electronic states", "method": {"name": "r²SCAN, with Löwdin's projections of the states", "program": "our DFT code", "known_error": "In our tests on 61 crystals, our DFT code and VASP agreed within 0.05 eV on a centre and 1 point on a share nine times in ten, but another choice of orbitals often changes a share by 10 to 60% of itself, and typically moves a centre by 0.1 eV, or by 0.3 for an early metal's d and 0.7 for a metal's p."}, "notes": ["Our DFT code projects the states on free atoms' orbitals, made orthogonal by Löwdin's method, and our own script averages over energy, so counts and shares are approximate.", "A shell's centre is the mean energy of the middle 80% of its filled states, over all its element's atoms, and its marks are the means around their 10% and 90% points. Its count includes its share of the bonds, so a formally empty shell has one too.", "Energies are from the Fermi level, and states are counted down to −12 eV, or −17 for La 5d, In 5s and In 5p. A shell may have gaps between its marks, so its centre is a mean and needn't be a level. Weight in a distant band can pull a mark far out, and the centre too.", "Densities of states are of both spins, and are converged to about 5%, except beside narrow peaks and in dips. Those at the Fermi level are averaged over about 0.1 eV, so beside a steep edge they take in its tail.", "The rest of the states lies in shells that aren't named, such as most elements' outer s, or in no orbital, as between the atoms. Most metals' empty p shells aren't projected on, so their neighbours' counts and shares take in part of that weight.", "The d shell of La is wide enough to take in part of the neighbours' states, so its weight in the filled states and at the Fermi level can be too high.", "The f shell of La is empty in the free atom, so its count is mixed in from other states, and its weight in the filled states and at the Fermi level depends much on the projection.", "These states are calculated without spin–orbit coupling, which would split Au 5d and In 5p."], "structure": {"cell": {"a": 7.116, "b": 13.609, "c": 5.302}, "sites": [["La", "2a", 0, 0, 0], ["La", "4g", 0.1295, 0.2822, 0], ["La", "4h", 0.1536, 0.5909, 0.5], ["Au", "2c", 0, 0.5, 0], ["In", "4h", 0.1119, 0.8467, 0.5]], "relaxed_in": "r²SCAN", "starting_structure": "a calculated one from the Alexandria database"}, "values": {"filled_shells": {"La 5d": {"electrons_per_atom": 2.2, "centre_eV": -1.45, "lower_mark_eV": -4.9, "upper_mark_eV": -0.2}, "La 4f": {"electrons_per_atom": 0.1, "centre_eV": -1.04, "lower_mark_eV": -4.6, "upper_mark_eV": -0.1}, "Au 5d": {"electrons_per_atom": 9.5, "centre_eV": -5.03, "lower_mark_eV": -5.3, "upper_mark_eV": -4.8}, "In 5s": {"electrons_per_atom": 1.2, "centre_eV": -5.21, "lower_mark_eV": -5.7, "upper_mark_eV": -4.1}, "In 5p": {"electrons_per_atom": 2.2, "centre_eV": -1.19, "lower_mark_eV": -2.1, "upper_mark_eV": -0.3}}, "states_at_the_fermi_level_per_eV_per_atom": 1.09, "mean_states_per_eV_per_atom_in_ranges_from_the_fermi_level": {"−1.5 to 0 eV": 0.95, "−0.3 to 0 eV": 1.04, "0 to 0.3 eV": 0.93, "0 to 1.5 eV": 1.37}, "shares_at_the_fermi_level_percent": {"La 5d": 67, "In 5p": 14, "La 4f": 7, "Au 5d": 2, "In 5s": 1, "the rest": 9}, "states_at_the_fermi_level_per_eV_per_atom_of_its_element": {"La 5d": 1.16, "La 4f": 0.13, "Au 5d": 0.16, "In 5s": 0.036, "In 5p": 0.62}}, "ground_state": {"method": "r²SCAN", "program": "our DFT code", "energy_above_hull_meV_per_atom": 34, "magnetic_order": "none"}, "notes_on_the_results": {"notes": ["Within 1.5 eV of the Fermi level the density of states, per eV and atom and averaged over about 0.1 eV, is highest (2.20) at the upper end of that range. Within 1.5 eV of the Fermi level it is lowest (0.65) at −1.25 eV."]}, "run_times": {"this_property": ["Our DFT code, r²SCAN single point with density of states (16 atoms, 105 k-points, 585-point k-mesh for the density of states): 61 s on 16 vCPUs (AMD EPYC)."]}}